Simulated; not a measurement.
{"material": "amorphous Ca₀.₈Si₀.₂O₁.₂ on GaN", "family": "amorphous insulators on GaN and silicon carbide", "design": {"channel": "GaN", "host": "Ca", "guest": "Si", "share": 0.2, "nitrogen": 0}, "what": "one periodic stack of amorphous Ca₀.₈Si₀.₂O₁.₂ and GaN(0001), with two interfaces", "formula": "Ca44Ga120H18N120O75Si11", "method": "Quenched from the melt with the learned potential PET-MAD, and partly relaxed in r²SCAN with the channel's inner planes held. The barriers use this stack's line-up, HSE06 edges for the channel, and dielectric-dependent PBE0 edges for the vibrating glass. The channel is two mirrored halves, whose backs are capped with hydrogen and face each other across a gap.", "check_against_measurements": {"summary": "Barriers for holes were compared with 18 photoemission values from three groups, mostly of simple oxides on GaN. A change of insulator within one group's values was 0.63 eV off, against 1.03 eV for predicting no change, but among the metal oxides alone it was hardly better than predicting no change. Barriers for electrons failed the same check (1.6 eV off, no better than no change), and oxynitrides, the interface's own dipole and the other properties are unchecked.", "properties": {"barrier for holes": {"bar": "missed, with an error in a change of 0.63 eV, where 0.5 was allowed and predicting no change gives 1.03", "least_change_taken_as_resolved": "0.65 eV"}}, "failed": {"barrier for electrons": "an error in a change of 1.63 eV, against a bar of 0.50 and 1.60 for predicting no change"}}, "known_limit": "Against 12 measured cases on GaN and SiC, ten of this method's conduction edges were within about 0.8 eV, as often high as low. MgO's was about 3 eV too low, and that of an oxide of Al and Ti 1.5 eV too high. So a change in the barrier for electrons between insulators was no better than predicting none.", "caveats": ["By our own rule, a cell is partly crystallised if its cations' strongest Bragg peak is over half a perfect crystal's. Glassy ones have 0.15 to 0.4 of it, and some lie between.", "The hybrid's gaps of these glasses can miss those of real films by about 2 eV either way. Silica's is 9.9 eV against a measured 8.9 (Afanas'ev and Stesmans, 2000), and MgO's barriers on GaN are 2.3 eV for holes and 0.1 for electrons, against a measured 1.2 and 2.8 (Supardan and colleagues, 2019)."], "quench_ps": 13.8, "partly_crystallised": false, "strongest_bragg_peak_of_the_cations": 0.189, "barriers_ev": {"electrons": 1.065, "holes": 1.696}, "r2scan_gap_at_one_k_point_ev": 2.219, "largest_force_left_ev_angstrom": 0.116, "structure_from_learned_potential": {"lattice_angstrom": [[9.567, 5.524, 0.0], [-9.567, 5.524, 0.0], [0.0, 0.0, 51.619]], "sites_fractional": [["Ga", 0.0017, 0.4986, 0.5408], ["Ga", 0.1721, 0.8389, 0.5442], ["Ga", 0.9763, 0.9838, 0.5412], ["Ga", 0.1651, 0.3311, 0.5451], ["Ga", 0.3399, 0.6672, 0.5377], ["Ga", 0.3337, 0.1733, 0.5448], ["Ga", 0.5066, 0.512, 0.5438], ["Ga", 0.6878, 0.8368, 0.5433], ["Ga", 0.5034, 0.0029, 0.5469], ["Ga", 0.6617, 0.3303, 0.5466], ["Ga", 0.8386, 0.6667, 0.545], ["Ga", 0.8357, 0.1699, 0.5436], ["N", 0.1731, 0.6719, 0.5309], ["N", 0.3367, 0.004, 0.5325], ["N", 0.1558, 0.1576, 0.5325], ["N", 0.3318, 0.4967, 0.5306], ["N", 0.5104, 0.8351, 0.5331], ["N", 0.5001, 0.3398, 0.5318], ["N", 0.677, 0.6682, 0.5301], ["N", 0.8294, 0.0074, 0.5277], ["N", 0.666, 0.1677, 0.5319], ["N", 0.8317, 0.497, 0.5317], ["N", 0.0035, 0.8301, 0.531], ["N", 0.0041, 0.3352, 0.5304], ["Ga", 0.1665, 0.6677, 0.4925], ["Ga", 0.3343, 0.0011, 0.4942], ["Ga", 0.1653, 0.1653, 0.4941], ["Ga", 0.3329, 0.4975, 0.4927], ["Ga", 0.5041, 0.8366, 0.4936], ["Ga", 0.5008, 0.3342, 0.4941], ["Ga", 0.6682, 0.6666, 0.493], ["Ga", 0.8329, 0.0014, 0.4916], ["Ga", 0.6668, 0.1673, 0.4943], ["Ga", 0.8311, 0.499, 0.4938], ["Ga", 1.0, 0.8321, 0.4932], ["Ga", 0.0004, 0.3323, 0.4931], ["N", 0.0, 0.5, 0.4808], ["N", 0.1667, 0.8333, 0.4808], ["N", 0.0, 0.0, 0.4808], ["N", 0.1667, 0.3333, 0.4808], ["N", 0.3333, 0.6667, 0.4808], ["N", 0.3333, 0.1667, 0.4808], ["N", 0.5, 0.5, 0.4808], ["N", 0.6667, 0.8333, 0.4808], ["N", 0.5, 0.0, 0.4808], ["N", 0.6667, 0.3333, 0.4808], ["N", 0.8333, 0.6667, 0.4808], ["N", 0.8333, 0.1667, 0.4808], ["Ga", 0.0, 0.5, 0.4429], ["Ga", 0.1667, 0.8333, 0.4429], ["Ga", 0.0, 0.0, 0.4429], ["Ga", 0.1667, 0.3333, 0.4429], ["Ga", 0.3333, 0.6667, 0.4429], ["Ga", 0.3333, 0.1667, 0.4429], ["Ga", 0.5, 0.5, 0.4429], ["Ga", 0.6667, 0.8333, 0.4429], ["Ga", 0.5, 0.0, 0.4429], ["Ga", 0.6667, 0.3333, 0.4429], ["Ga", 0.8333, 0.6667, 0.4429], ["Ga", 0.8333, 0.1667, 0.4429], ["N", 0.1667, 0.6667, 0.4305], ["N", 0.3333, 1.0, 0.4305], ["N", 0.1667, 0.1667, 0.4305], ["N", 0.3333, 0.5, 0.4305], ["N", 0.5, 0.8333, 0.4305], ["N", 0.5, 0.3333, 0.4305], ["N", 0.6667, 0.6667, 0.4305], ["N", 0.8333, 1.0, 0.4305], ["N", 0.6667, 0.1667, 0.4305], ["N", 0.8333, 0.5, 0.4305], ["N", 0.0, 0.8333, 0.4305], ["N", 1.0, 0.3333, 0.4305], ["Ga", 0.1667, 0.6667, 0.3926], ["Ga", 0.3333, 1.0, 0.3926], ["Ga", 0.1667, 0.1667, 0.3926], ["Ga", 0.3333, 0.5, 0.3926], ["Ga", 0.5, 0.8333, 0.3926], ["Ga", 0.5, 0.3333, 0.3926], ["Ga", 0.6667, 0.6667, 0.3926], ["Ga", 0.8333, 1.0, 0.3926], ["Ga", 0.6667, 0.1667, 0.3926], ["Ga", 0.8333, 0.5, 0.3926], ["Ga", 0.0, 0.8333, 0.3926], ["Ga", 1.0, 0.3333, 0.3926], ["N", 0.0, 0.5, 0.3802], ["N", 0.1667, 0.8333, 0.3802], ["N", 0.0, 0.0, 0.3802], ["N", 0.1667, 0.3333, 0.3802], ["N", 0.3333, 0.6667, 0.3802], ["N", 0.3333, 0.1667, 0.3802], ["N", 0.5, 0.5, 0.3802], ["N", 0.6667, 0.8333, 0.3802], ["N", 0.5, 0.0, 0.3802], ["N", 0.6667, 0.3333, 0.3802], ["N", 0.8333, 0.6667, 0.3802], ["N", 0.8333, 0.1667, 0.3802], ["Ga", 0.0, 0.5, 0.3423], ["Ga", 0.1667, 0.8333, 0.3423], ["Ga", 0.0, 0.0, 0.3423], ["Ga", 0.1667, 0.3333, 0.3423], ["Ga", 0.3333, 0.6667, 0.3423], ["Ga", 0.3333, 0.1667, 0.3423], ["Ga", 0.5, 0.5, 0.3423], ["Ga", 0.6667, 0.8333, 0.3423], ["Ga", 0.5, 0.0, 0.3423], ["Ga", 0.6667, 0.3333, 0.3423], ["Ga", 0.8333, 0.6667, 0.3423], ["Ga", 0.8333, 0.1667, 0.3423], ["N", 0.1667, 0.6667, 0.3299], ["N", 0.3333, 1.0, 0.3299], ["N", 0.1667, 0.1667, 0.3299], ["N", 0.3333, 0.5, 0.3299], ["N", 0.5, 0.8333, 0.3299], ["N", 0.5, 0.3333, 0.3299], ["N", 0.6667, 0.6667, 0.3299], ["N", 0.8333, 1.0, 0.3299], ["N", 0.6667, 0.1667, 0.3299], ["N", 0.8333, 0.5, 0.3299], ["N", 0.0, 0.8333, 0.3299], ["N", 1.0, 0.3333, 0.3299], ["H", 0.3333, 1.0, 0.3101], ["H", 0.1667, 0.1667, 0.3101], ["H", 0.3333, 0.5, 0.3101], ["H", 0.5, 0.8333, 0.3101], ["H", 0.6667, 0.6667, 0.3101], ["H", 0.6667, 0.1667, 0.3101], ["H", 0.8333, 0.5, 0.3101], ["H", 0.0, 0.8333, 0.3101], ["H", 1.0, 0.3333, 0.3101], ["Ga", 0.005, 0.5026, 0.9985], ["Ga", 0.1704, 0.8333, 0.9981], ["Ga", 0.9766, 0.9685, 0.0011], ["Ga", 0.1653, 0.3239, 0.998], ["Ga", 0.3605, 0.6702, 0.9992], ["Ga", 0.3308, 0.1647, 0.001], ["Ga", 0.5152, 0.5048, 0.9996], ["Ga", 0.6549, 0.8204, 0.0006], ["Ga", 0.4998, 0.0041, 0.9981], ["Ga", 0.6685, 0.3546, 0.0017], ["Ga", 0.8301, 0.6736, 0.9997], ["Ga", 0.8338, 0.1618, 0.9985], ["N", 0.1809, 0.6671, 0.0096], ["N", 0.3337, 0.0006, 0.0121], ["N", 0.1534, 0.1512, 0.0106], ["N", 0.3346, 0.4901, 0.0107], ["N", 0.5033, 0.8444, 0.0138], ["N", 0.4934, 0.3295, 0.0141], ["N", 0.6684, 0.6676, 0.0151], ["N", 0.8241, 0.9927, 0.0126], ["N", 0.6702, 0.1776, 0.0097], ["N", 0.8424, 0.5092, 0.0126], ["N", 0.0051, 0.8243, 0.0142], ["N", 0.0024, 0.3315, 0.0107], ["Ga", 0.1691, 0.6674, 0.0487], ["Ga", 0.3334, 0.9994, 0.0498], ["Ga", 0.1646, 0.1645, 0.0495], ["Ga", 0.3335, 0.4985, 0.0494], ["Ga", 0.5004, 0.835, 0.0506], ["Ga", 0.4992, 0.3331, 0.0511], ["Ga", 0.6673, 0.6669, 0.0515], ["Ga", 0.8317, 0.9989, 0.0502], ["Ga", 0.6668, 0.1677, 0.049], ["Ga", 0.8354, 0.5022, 0.0502], ["Ga", 0.0009, 0.8318, 0.0509], ["Ga", 0.0004, 0.3333, 0.0492], ["N", 0.0, 0.5, 0.0627], ["N", 0.1667, 0.8333, 0.0627], ["N", 0.0, 0.0, 0.0627], ["N", 0.1667, 0.3333, 0.0627], ["N", 0.3333, 0.6667, 0.0627], ["N", 0.3333, 0.1667, 0.0627], ["N", 0.5, 0.5, 0.0627], ["N", 0.6667, 0.8333, 0.0627], ["N", 0.5, 0.0, 0.0627], ["N", 0.6667, 0.3333, 0.0627], ["N", 0.8333, 0.6667, 0.0627], ["N", 0.8333, 0.1667, 0.0627], ["Ga", 0.0, 0.5, 0.1006], ["Ga", 0.1667, 0.8333, 0.1006], ["Ga", 0.0, 0.0, 0.1006], ["Ga", 0.1667, 0.3333, 0.1006], ["Ga", 0.3333, 0.6667, 0.1006], ["Ga", 0.3333, 0.1667, 0.1006], ["Ga", 0.5, 0.5, 0.1006], ["Ga", 0.6667, 0.8333, 0.1006], ["Ga", 0.5, 0.0, 0.1006], ["Ga", 0.6667, 0.3333, 0.1006], ["Ga", 0.8333, 0.6667, 0.1006], ["Ga", 0.8333, 0.1667, 0.1006], ["N", 0.1667, 0.6667, 0.113], ["N", 0.3333, 1.0, 0.113], ["N", 0.1667, 0.1667, 0.113], ["N", 0.3333, 0.5, 0.113], ["N", 0.5, 0.8333, 0.113], ["N", 0.5, 0.3333, 0.113], ["N", 0.6667, 0.6667, 0.113], ["N", 0.8333, 1.0, 0.113], ["N", 0.6667, 0.1667, 0.113], ["N", 0.8333, 0.5, 0.113], ["N", 0.0, 0.8333, 0.113], ["N", 1.0, 0.3333, 0.113], ["Ga", 0.1667, 0.6667, 0.1509], ["Ga", 0.3333, 1.0, 0.1509], ["Ga", 0.1667, 0.1667, 0.1509], ["Ga", 0.3333, 0.5, 0.1509], ["Ga", 0.5, 0.8333, 0.1509], ["Ga", 0.5, 0.3333, 0.1509], ["Ga", 0.6667, 0.6667, 0.1509], ["Ga", 0.8333, 1.0, 0.1509], ["Ga", 0.6667, 0.1667, 0.1509], ["Ga", 0.8333, 0.5, 0.1509], ["Ga", 0.0, 0.8333, 0.1509], ["Ga", 1.0, 0.3333, 0.1509], ["N", 0.0, 0.5, 0.1633], ["N", 0.1667, 0.8333, 0.1633], ["N", 0.0, 0.0, 0.1633], ["N", 0.1667, 0.3333, 0.1633], ["N", 0.3333, 0.6667, 0.1633], ["N", 0.3333, 0.1667, 0.1633], ["N", 0.5, 0.5, 0.1633], ["N", 0.6667, 0.8333, 0.1633], ["N", 0.5, 0.0, 0.1633], ["N", 0.6667, 0.3333, 0.1633], ["N", 0.8333, 0.6667, 0.1633], ["N", 0.8333, 0.1667, 0.1633], ["Ga", 0.0, 0.5, 0.2013], ["Ga", 0.1667, 0.8333, 0.2013], ["Ga", 0.0, 0.0, 0.2013], ["Ga", 0.1667, 0.3333, 0.2013], ["Ga", 0.3333, 0.6667, 0.2013], ["Ga", 0.3333, 0.1667, 0.2013], ["Ga", 0.5, 0.5, 0.2013], ["Ga", 0.6667, 0.8333, 0.2013], ["Ga", 0.5, 0.0, 0.2013], ["Ga", 0.6667, 0.3333, 0.2013], ["Ga", 0.8333, 0.6667, 0.2013], ["Ga", 0.8333, 0.1667, 0.2013], ["N", 0.1667, 0.6667, 0.2137], ["N", 0.3333, 1.0, 0.2137], ["N", 0.1667, 0.1667, 0.2137], ["N", 0.3333, 0.5, 0.2137], ["N", 0.5, 0.8333, 0.2137], ["N", 0.5, 0.3333, 0.2137], ["N", 0.6667, 0.6667, 0.2137], ["N", 0.8333, 1.0, 0.2137], ["N", 0.6667, 0.1667, 0.2137], ["N", 0.8333, 0.5, 0.2137], ["N", 0.0, 0.8333, 0.2137], ["N", 1.0, 0.3333, 0.2137], ["H", 0.3333, 1.0, 0.2334], ["H", 0.1667, 0.1667, 0.2334], ["H", 0.3333, 0.5, 0.2334], ["H", 0.5, 0.8333, 0.2334], ["H", 0.6667, 0.6667, 0.2334], ["H", 0.6667, 0.1667, 0.2334], ["H", 0.8333, 0.5, 0.2334], ["H", 0.0, 0.8333, 0.2334], ["H", 1.0, 0.3333, 0.2334], ["O", 0.8629, 0.1646, 0.5779], ["Ca", 0.7251, 0.0148, 0.8475], ["O", 0.6922, 0.5545, 0.7627], ["O", 0.894, 0.8789, 0.7289], ["Ca", 0.324, 0.0111, 0.9404], ["O", 0.3994, 0.4019, 0.6827], ["O", 0.365, 0.5127, 0.7256], ["O", 0.794, 0.2581, 0.6316], ["O", 0.1786, 0.3374, 0.5803], ["Si", 0.0389, 0.6528, 0.6901], ["O", 0.1286, 0.697, 0.9028], ["Ca", 0.1258, 0.8682, 0.6302], ["O", 0.7035, 0.2456, 0.9246], ["Ca", 0.6229, 0.3826, 0.9363], ["Ca", 0.1286, 0.9375, 0.7363], ["O", 0.9909, 0.5605, 0.8615], ["Ca", 0.9688, 0.8759, 0.6834], ["Ca", 0.0086, 0.3391, 0.6034], ["O", 0.1792, 0.0541, 0.6942], ["O", 0.7035, 0.5108, 0.8517], ["O", 0.7679, 0.3952, 0.7948], ["Ca", 0.5897, 0.8612, 0.6704], ["Ca", 0.109, 0.1155, 0.5958], ["Ca", 0.1522, 0.4902, 0.7125], ["O", 0.3605, 0.2032, 0.965], ["O", 0.0452, 0.4199, 0.8986], ["Ca", 0.9539, 0.2823, 0.6645], ["O", 0.4539, 0.915, 0.8433], ["Ca", 0.3861, 0.1346, 0.77], ["O", 0.4931, 0.9907, 0.5817], ["O", 0.0331, 0.5122, 0.6786], ["O", 0.8647, 0.6364, 0.582], ["O", 0.3561, 0.6285, 0.6816], ["O", 0.2493, 0.5986, 0.8706], ["Ca", 0.9566, 0.0327, 0.9404], ["Ca", 0.7017, 0.1595, 0.7848], ["O", 0.847, 0.1296, 0.9639], ["O", 0.5136, 0.692, 0.9748], ["O", 0.6367, 0.31, 0.5814], ["Si", 0.6609, 0.1948, 0.6529], ["O", 0.617, 0.2795, 0.754], ["Ca", 0.3365, 0.973, 0.6896], ["O", 0.1689, 0.4007, 0.6375], ["O", 0.6515, 0.4912, 0.9751], ["O", 0.8845, 0.6398, 0.6917], ["O", 0.7148, 0.9809, 0.8054], ["Ca", 0.4037, 0.8093, 0.7346], ["O", 0.139, 0.7843, 0.6701], ["O", 0.7451, 0.8377, 0.8694], ["O", 0.0221, 0.5184, 0.5765], ["Ca", 0.4764, 0.5429, 0.7753], ["O", 0.6088, 0.529, 0.6256], ["Si", 0.6593, 0.8357, 0.8956], ["Ca", 0.2702, 0.1549, 0.8801], ["Ca", 0.2585, 0.2569, 0.7185], ["O", 0.437, 0.5883, 0.8173], ["Ca", 0.7176, 0.7209, 0.6021], ["O", 0.1397, 0.8065, 0.5807], ["Si", 0.101, 0.5717, 0.883], ["O", 0.9785, 0.5006, 0.9637], ["O", 0.6012, 0.6528, 0.694], ["O", 0.2423, 0.0989, 0.6286], ["Si", 0.6562, 0.4043, 0.7755], ["Ca", 0.6853, 0.0512, 0.6044], ["O", 0.3914, 0.0521, 0.8969], ["O", 0.6139, 0.1872, 0.8385], ["Si", 0.4596, 0.052, 0.8299], ["Ca", 0.3271, 0.4757, 0.8997], ["O", 0.9733, 0.1249, 0.631], ["O", 0.203, 0.1381, 0.754], ["Si", 0.0171, 0.65, 0.5895], ["Ca", 0.6602, 0.6726, 0.9452], ["Ca", 0.4823, 0.8123, 0.8054], ["Ca", 0.9264, 0.3227, 0.9389], ["Ca", 0.7532, 0.9078, 0.7673], ["O", 0.8402, 0.8769, 0.5688], ["O", 0.4839, 0.9894, 0.9631], ["O", 0.347, 0.0983, 0.8385], ["O", 0.5893, 0.2897, 0.6474], ["O", 0.1755, 0.3002, 0.9613], ["O", 0.4112, 0.3974, 0.9309], ["Ca", 0.8595, 0.6515, 0.8804], ["Ca", 0.8188, 0.4034, 0.8376], ["O", 0.7855, 0.5953, 0.9203], ["O", 0.8423, 0.9866, 0.6732], ["O", 0.8578, 0.2358, 0.8642], ["O", 0.7429, 0.8737, 0.9228], ["O", 0.5232, 0.5905, 0.5759], ["Ca", 0.6258, 0.1389, 0.7218], ["Ca", 0.5749, 0.6172, 0.8543], ["O", 0.5128, 0.9313, 0.7012], ["O", 0.7298, 0.2142, 0.6815], ["O", 0.9287, 0.866, 0.6386], ["O", 0.7105, 0.8918, 0.6285], ["Ca", 0.9967, 0.6738, 0.9411], ["O", 0.1939, 0.1385, 0.9249], ["Ca", 0.6222, 0.4889, 0.6657], ["O", 0.0296, 0.6299, 0.6202], ["Ca", 0.2069, 0.2256, 0.6587], ["O", 0.5483, 0.0332, 0.6448], ["O", 0.5256, 0.6772, 0.8969], ["O", 0.6045, 0.9492, 0.8917], ["Ca", 0.7531, 0.6549, 0.7247], ["O", 0.5226, 0.7605, 0.7651], ["O", 0.4634, 0.0266, 0.7985], ["Ca", 0.3636, 0.8439, 0.8833], ["Ca", 0.6575, 0.0282, 0.9382], ["Si", 0.4315, 0.5512, 0.6959], ["O", 0.8592, 0.8276, 0.9726], ["Si", 0.9807, 0.2572, 0.8846], ["Ca", 0.6221, 0.167, 0.8864], ["Si", 0.2841, 0.2642, 0.9457], ["O", 0.5055, 0.3564, 0.7905], ["O", 0.122, 0.6884, 0.7179], ["O", 0.3929, 0.3934, 0.8641], ["Ca", 0.8983, 0.0776, 0.716], ["Ca", 0.7463, 0.4371, 0.6136], ["Ca", 0.2025, 0.6019, 0.6483], ["Si", 0.8645, 0.9704, 0.6419], ["O", 0.36, 0.9914, 0.7351], ["Ca", 0.5062, 0.3349, 0.8339], ["O", 0.0757, 0.2741, 0.7001], ["Ca", 0.3935, 0.4198, 0.602], ["Ca", 0.4456, 0.1368, 0.6058], ["O", 0.7639, 0.0917, 0.747], ["Ca", 0.2492, 0.4398, 0.8414], ["O", 0.9253, 0.1585, 0.9095], ["O", 0.1499, 0.8532, 0.9635], ["O", 0.3251, 0.1941, 0.5794], ["O", 0.1125, 0.2613, 0.8701]]}, "structure_after_r2scan": {"lattice_angstrom": [[9.567, 5.524, 0.0], [-9.567, 5.524, 0.0], [0.0, 0.0, 51.619]], "sites_fractional": [["Ga", 1.0, 0.4983, 0.5413], ["Ga", 0.1694, 0.8375, 0.5444], ["Ga", 0.9751, 0.9827, 0.5411], ["Ga", 0.1635, 0.3305, 0.5454], ["Ga", 0.3388, 0.6666, 0.5383], ["Ga", 0.3299, 0.1703, 0.5447], ["Ga", 0.5055, 0.5127, 0.5431], ["Ga", 0.6871, 0.8378, 0.5432], ["Ga", 0.5003, 0.0007, 0.5467], ["Ga", 0.6576, 0.3273, 0.547], ["Ga", 0.836, 0.6642, 0.5446], ["Ga", 0.8336, 0.1691, 0.5436], ["N", 0.1715, 0.6711, 0.5313], ["N", 0.334, 0.0023, 0.5324], ["N", 0.1536, 0.1572, 0.5325], ["N", 0.3298, 0.496, 0.5306], ["N", 0.5092, 0.8343, 0.5331], ["N", 0.4975, 0.3384, 0.532], ["N", 0.6766, 0.6694, 0.5301], ["N", 0.8288, 0.0073, 0.5277], ["N", 0.6635, 0.1665, 0.5321], ["N", 0.8291, 0.4947, 0.5319], ["N", 0.001, 0.8285, 0.531], ["N", 0.0027, 0.3353, 0.5308], ["Ga", 0.1663, 0.6677, 0.4928], ["Ga", 0.3339, 0.0008, 0.4942], ["Ga", 0.1649, 0.1654, 0.4941], ["Ga", 0.3325, 0.4975, 0.4927], ["Ga", 0.5038, 0.8363, 0.4936], ["Ga", 0.5005, 0.3339, 0.4941], ["Ga", 0.6685, 0.6671, 0.4928], ["Ga", 0.8327, 0.0015, 0.4916], ["Ga", 0.6664, 0.1672, 0.4943], ["Ga", 0.8308, 0.4984, 0.4939], ["Ga", 0.9999, 0.8321, 0.4932], ["Ga", 0.0003, 0.3325, 0.4933], ["N", 0.0, 0.5, 0.4808], ["N", 0.1667, 0.8333, 0.4808], ["N", 0.0, 0.0, 0.4808], ["N", 0.1667, 0.3333, 0.4808], ["N", 0.3333, 0.6667, 0.4808], ["N", 0.3333, 0.1667, 0.4808], ["N", 0.5, 0.5, 0.4808], ["N", 0.6667, 0.8333, 0.4808], ["N", 0.5, 0.0, 0.4808], ["N", 0.6667, 0.3333, 0.4808], ["N", 0.8333, 0.6667, 0.4808], ["N", 0.8333, 0.1667, 0.4808], ["Ga", 0.0, 0.5, 0.4429], ["Ga", 0.1667, 0.8333, 0.4429], ["Ga", 0.0, 0.0, 0.4429], ["Ga", 0.1667, 0.3333, 0.4429], ["Ga", 0.3333, 0.6667, 0.4429], ["Ga", 0.3333, 0.1667, 0.4429], ["Ga", 0.5, 0.5, 0.4429], ["Ga", 0.6667, 0.8333, 0.4429], ["Ga", 0.5, 0.0, 0.4429], ["Ga", 0.6667, 0.3333, 0.4429], ["Ga", 0.8333, 0.6667, 0.4429], ["Ga", 0.8333, 0.1667, 0.4429], ["N", 0.1667, 0.6667, 0.4305], ["N", 0.3333, 1.0, 0.4305], ["N", 0.1667, 0.1667, 0.4305], ["N", 0.3333, 0.5, 0.4305], ["N", 0.5, 0.8333, 0.4305], ["N", 0.5, 0.3333, 0.4305], ["N", 0.6667, 0.6667, 0.4305], ["N", 0.8333, 1.0, 0.4305], ["N", 0.6667, 0.1667, 0.4305], ["N", 0.8333, 0.5, 0.4305], ["N", 0.0, 0.8333, 0.4305], ["N", 1.0, 0.3333, 0.4305], ["Ga", 0.1667, 0.6667, 0.3926], ["Ga", 0.3333, 1.0, 0.3926], ["Ga", 0.1667, 0.1667, 0.3926], ["Ga", 0.3333, 0.5, 0.3926], ["Ga", 0.5, 0.8333, 0.3926], ["Ga", 0.5, 0.3333, 0.3926], ["Ga", 0.6667, 0.6667, 0.3926], ["Ga", 0.8333, 1.0, 0.3926], ["Ga", 0.6667, 0.1667, 0.3926], ["Ga", 0.8333, 0.5, 0.3926], ["Ga", 0.0, 0.8333, 0.3926], ["Ga", 1.0, 0.3333, 0.3926], ["N", 0.0, 0.5, 0.3802], ["N", 0.1667, 0.8333, 0.3802], ["N", 0.0, 0.0, 0.3802], ["N", 0.1667, 0.3333, 0.3802], ["N", 0.3333, 0.6667, 0.3802], ["N", 0.3333, 0.1667, 0.3802], ["N", 0.5, 0.5, 0.3802], ["N", 0.6667, 0.8333, 0.3802], ["N", 0.5, 0.0, 0.3802], ["N", 0.6667, 0.3333, 0.3802], ["N", 0.8333, 0.6667, 0.3802], ["N", 0.8333, 0.1667, 0.3802], ["Ga", 0.0, 0.5, 0.3423], ["Ga", 0.1667, 0.8333, 0.3423], ["Ga", 0.0, 0.0, 0.3423], ["Ga", 0.1667, 0.3333, 0.3423], ["Ga", 0.3333, 0.6667, 0.3423], ["Ga", 0.3333, 0.1667, 0.3423], ["Ga", 0.5, 0.5, 0.3423], ["Ga", 0.6667, 0.8333, 0.3423], ["Ga", 0.5, 0.0, 0.3423], ["Ga", 0.6667, 0.3333, 0.3423], ["Ga", 0.8333, 0.6667, 0.3423], ["Ga", 0.8333, 0.1667, 0.3423], ["N", 0.1667, 0.6667, 0.3299], ["N", 0.3333, 1.0, 0.3299], ["N", 0.1667, 0.1667, 0.3299], ["N", 0.3333, 0.5, 0.3299], ["N", 0.5, 0.8333, 0.3299], ["N", 0.5, 0.3333, 0.3299], ["N", 0.6667, 0.6667, 0.3299], ["N", 0.8333, 1.0, 0.3299], ["N", 0.6667, 0.1667, 0.3299], ["N", 0.8333, 0.5, 0.3299], ["N", 0.0, 0.8333, 0.3299], ["N", 1.0, 0.3333, 0.3299], ["H", 0.3333, 1.0, 0.3101], ["H", 0.1667, 0.1667, 0.3101], ["H", 0.3333, 0.5, 0.3101], ["H", 0.5, 0.8333, 0.3101], ["H", 0.6667, 0.6667, 0.3101], ["H", 0.6667, 0.1667, 0.3101], ["H", 0.8333, 0.5, 0.3101], ["H", 0.0, 0.8333, 0.3101], ["H", 1.0, 0.3333, 0.3101], ["Ga", 0.0058, 0.5058, 0.9988], ["Ga", 0.169, 0.8348, 0.9982], ["Ga", 0.9787, 0.9731, 0.9988], ["Ga", 0.1655, 0.3258, 0.9981], ["Ga", 0.3568, 0.6699, 0.0001], ["Ga", 0.3326, 0.1707, 0.0002], ["Ga", 0.5195, 0.5185, 0.9985], ["Ga", 0.6552, 0.8261, 0.0023], ["Ga", 0.4972, 0.0036, 0.9982], ["Ga", 0.6678, 0.3435, 0.0043], ["Ga", 0.8216, 0.6551, 0.0017], ["Ga", 0.8344, 0.165, 0.9986], ["N", 0.1803, 0.6696, 0.0102], ["N", 0.333, 0.0049, 0.0119], ["N", 0.1549, 0.1535, 0.0103], ["N", 0.3345, 0.4915, 0.011], ["N", 0.5001, 0.8442, 0.0141], ["N", 0.4978, 0.3374, 0.0128], ["N", 0.6721, 0.6739, 0.0159], ["N", 0.8263, 0.9968, 0.0124], ["N", 0.6681, 0.1721, 0.0109], ["N", 0.8394, 0.5, 0.014], ["N", 0.9968, 0.8203, 0.0126], ["N", 0.0036, 0.3345, 0.0106], ["Ga", 0.1691, 0.6678, 0.049], ["Ga", 0.3333, 0.0003, 0.0496], ["Ga", 0.1643, 0.1644, 0.0492], ["Ga", 0.3332, 0.4983, 0.0495], ["Ga", 0.4998, 0.835, 0.051], ["Ga", 0.4987, 0.334, 0.0506], ["Ga", 0.6672, 0.6673, 0.0521], ["Ga", 0.8326, 0.9995, 0.05], ["Ga", 0.6667, 0.166, 0.0497], ["Ga", 0.8353, 0.5011, 0.0513], ["Ga", 0.9999, 0.8318, 0.05], ["Ga", 0.0008, 0.3338, 0.0492], ["N", 0.0, 0.5, 0.0627], ["N", 0.1667, 0.8333, 0.0627], ["N", 0.0, 0.0, 0.0627], ["N", 0.1667, 0.3333, 0.0627], ["N", 0.3333, 0.6667, 0.0627], ["N", 0.3333, 0.1667, 0.0627], ["N", 0.5, 0.5, 0.0627], ["N", 0.6667, 0.8333, 0.0627], ["N", 0.5, 0.0, 0.0627], ["N", 0.6667, 0.3333, 0.0627], ["N", 0.8333, 0.6667, 0.0627], ["N", 0.8333, 0.1667, 0.0627], ["Ga", 0.0, 0.5, 0.1006], ["Ga", 0.1667, 0.8333, 0.1006], ["Ga", 0.0, 0.0, 0.1006], ["Ga", 0.1667, 0.3333, 0.1006], ["Ga", 0.3333, 0.6667, 0.1006], ["Ga", 0.3333, 0.1667, 0.1006], ["Ga", 0.5, 0.5, 0.1006], ["Ga", 0.6667, 0.8333, 0.1006], ["Ga", 0.5, 0.0, 0.1006], ["Ga", 0.6667, 0.3333, 0.1006], ["Ga", 0.8333, 0.6667, 0.1006], ["Ga", 0.8333, 0.1667, 0.1006], ["N", 0.1667, 0.6667, 0.113], ["N", 0.3333, 1.0, 0.113], ["N", 0.1667, 0.1667, 0.113], ["N", 0.3333, 0.5, 0.113], ["N", 0.5, 0.8333, 0.113], ["N", 0.5, 0.3333, 0.113], ["N", 0.6667, 0.6667, 0.113], ["N", 0.8333, 1.0, 0.113], ["N", 0.6667, 0.1667, 0.113], ["N", 0.8333, 0.5, 0.113], ["N", 0.0, 0.8333, 0.113], ["N", 1.0, 0.3333, 0.113], ["Ga", 0.1667, 0.6667, 0.1509], ["Ga", 0.3333, 1.0, 0.1509], ["Ga", 0.1667, 0.1667, 0.1509], ["Ga", 0.3333, 0.5, 0.1509], ["Ga", 0.5, 0.8333, 0.1509], ["Ga", 0.5, 0.3333, 0.1509], ["Ga", 0.6667, 0.6667, 0.1509], ["Ga", 0.8333, 1.0, 0.1509], ["Ga", 0.6667, 0.1667, 0.1509], ["Ga", 0.8333, 0.5, 0.1509], ["Ga", 0.0, 0.8333, 0.1509], ["Ga", 1.0, 0.3333, 0.1509], ["N", 0.0, 0.5, 0.1633], ["N", 0.1667, 0.8333, 0.1633], ["N", 0.0, 0.0, 0.1633], ["N", 0.1667, 0.3333, 0.1633], ["N", 0.3333, 0.6667, 0.1633], ["N", 0.3333, 0.1667, 0.1633], ["N", 0.5, 0.5, 0.1633], ["N", 0.6667, 0.8333, 0.1633], ["N", 0.5, 0.0, 0.1633], ["N", 0.6667, 0.3333, 0.1633], ["N", 0.8333, 0.6667, 0.1633], ["N", 0.8333, 0.1667, 0.1633], ["Ga", 0.0, 0.5, 0.2013], ["Ga", 0.1667, 0.8333, 0.2013], ["Ga", 0.0, 0.0, 0.2013], ["Ga", 0.1667, 0.3333, 0.2013], ["Ga", 0.3333, 0.6667, 0.2013], ["Ga", 0.3333, 0.1667, 0.2013], ["Ga", 0.5, 0.5, 0.2013], ["Ga", 0.6667, 0.8333, 0.2013], ["Ga", 0.5, 0.0, 0.2013], ["Ga", 0.6667, 0.3333, 0.2013], ["Ga", 0.8333, 0.6667, 0.2013], ["Ga", 0.8333, 0.1667, 0.2013], ["N", 0.1667, 0.6667, 0.2137], ["N", 0.3333, 1.0, 0.2137], ["N", 0.1667, 0.1667, 0.2137], ["N", 0.3333, 0.5, 0.2137], ["N", 0.5, 0.8333, 0.2137], ["N", 0.5, 0.3333, 0.2137], ["N", 0.6667, 0.6667, 0.2137], ["N", 0.8333, 1.0, 0.2137], ["N", 0.6667, 0.1667, 0.2137], ["N", 0.8333, 0.5, 0.2137], ["N", 0.0, 0.8333, 0.2137], ["N", 1.0, 0.3333, 0.2137], ["H", 0.3333, 1.0, 0.2334], ["H", 0.1667, 0.1667, 0.2334], ["H", 0.3333, 0.5, 0.2334], ["H", 0.5, 0.8333, 0.2334], ["H", 0.6667, 0.6667, 0.2334], ["H", 0.6667, 0.1667, 0.2334], ["H", 0.8333, 0.5, 0.2334], ["H", 0.0, 0.8333, 0.2334], ["H", 1.0, 0.3333, 0.2334], ["O", 0.8561, 0.1649, 0.578], ["Ca", 0.7232, 0.046, 0.8464], ["O", 0.6733, 0.5785, 0.764], ["O", 0.8706, 0.896, 0.729], ["Ca", 0.325, 0.0191, 0.9403], ["O", 0.3767, 0.4005, 0.6824], ["O", 0.352, 0.5103, 0.726], ["O", 0.7775, 0.2593, 0.6321], ["O", 0.1741, 0.3354, 0.5809], ["Si", 0.037, 0.6676, 0.6928], ["O", 0.1449, 0.7259, 0.9039], ["Ca", 0.1023, 0.8652, 0.6317], ["O", 0.698, 0.2743, 0.9255], ["Ca", 0.6185, 0.4118, 0.9364], ["Ca", 0.1071, 0.9506, 0.7363], ["O", 0.9747, 0.5961, 0.8643], ["Ca", 0.9454, 0.8831, 0.6848], ["Ca", 0.0025, 0.3387, 0.6037], ["O", 0.1563, 0.06, 0.6942], ["O", 0.6923, 0.5385, 0.8506], ["O", 0.7467, 0.4179, 0.7955], ["Ca", 0.5646, 0.866, 0.6699], ["Ca", 0.0924, 0.1084, 0.5952], ["Ca", 0.1409, 0.4949, 0.7133], ["O", 0.3652, 0.2192, 0.9641], ["O", 0.0363, 0.4486, 0.8987], ["Ca", 0.9368, 0.2936, 0.6653], ["O", 0.4475, 0.9378, 0.843], ["Ca", 0.3689, 0.1549, 0.77], ["O", 0.485, 0.9845, 0.5815], ["O", 0.0189, 0.5223, 0.6808], ["O", 0.8562, 0.6347, 0.5818], ["O", 0.3402, 0.6303, 0.6825], ["O", 0.2301, 0.6155, 0.8673], ["Ca", 0.9539, 0.0608, 0.9386], ["Ca", 0.6849, 0.1816, 0.7851], ["O", 0.8433, 0.153, 0.9634], ["O", 0.5185, 0.6887, 0.9763], ["O", 0.6247, 0.3034, 0.5818], ["Si", 0.6433, 0.1946, 0.6531], ["O", 0.601, 0.3036, 0.7538], ["Ca", 0.3233, 0.9948, 0.6878], ["O", 0.1376, 0.4, 0.6403], ["O", 0.6751, 0.5283, 0.9751], ["O", 0.8891, 0.663, 0.6974], ["O", 0.6957, 0.9984, 0.8046], ["Ca", 0.3736, 0.8247, 0.7336], ["O", 0.1312, 0.7933, 0.6716], ["O", 0.743, 0.8575, 0.8686], ["O", 0.0167, 0.5194, 0.5773], ["Ca", 0.4527, 0.5613, 0.7739], ["O", 0.5978, 0.5272, 0.6246], ["Si", 0.6537, 0.863, 0.8936], ["Ca", 0.2827, 0.1876, 0.8829], ["Ca", 0.2335, 0.2591, 0.7186], ["O", 0.4162, 0.6103, 0.8155], ["Ca", 0.7085, 0.7221, 0.6018], ["O", 0.132, 0.8067, 0.5809], ["Si", 0.0942, 0.6008, 0.8828], ["O", 0.9802, 0.5222, 0.9646], ["O", 0.5847, 0.6496, 0.6937], ["O", 0.2237, 0.0953, 0.6291], ["Si", 0.6363, 0.4261, 0.7756], ["Ca", 0.6779, 0.0562, 0.6043], ["O", 0.3987, 0.0749, 0.8978], ["O", 0.6132, 0.2099, 0.8387], ["Si", 0.4547, 0.0778, 0.831], ["Ca", 0.3206, 0.5009, 0.898], ["O", 0.9548, 0.1195, 0.6301], ["O", 0.18, 0.1463, 0.7549], ["Si", 0.0092, 0.6508, 0.5898], ["Ca", 0.6967, 0.7197, 0.9479], ["Ca", 0.4614, 0.8342, 0.8048], ["Ca", 0.9191, 0.3472, 0.9388], ["Ca", 0.7274, 0.9227, 0.7665], ["O", 0.8422, 0.8833, 0.5696], ["O", 0.4874, 0.9975, 0.9632], ["O", 0.347, 0.1268, 0.8412], ["O", 0.5689, 0.2871, 0.6479], ["O", 0.1743, 0.306, 0.961], ["O", 0.3915, 0.3886, 0.9258], ["Ca", 0.8397, 0.6853, 0.8796], ["Ca", 0.8147, 0.4368, 0.8378], ["O", 0.7856, 0.6234, 0.9201], ["O", 0.8175, 0.9891, 0.6726], ["O", 0.8732, 0.2715, 0.8611], ["O", 0.7308, 0.8927, 0.9214], ["O", 0.5189, 0.5889, 0.5753], ["Ca", 0.5995, 0.1518, 0.7223], ["Ca", 0.562, 0.6467, 0.851], ["O", 0.4913, 0.9431, 0.7005], ["O", 0.7102, 0.2141, 0.682], ["O", 0.9046, 0.8606, 0.64], ["O", 0.6897, 0.8882, 0.6279], ["Ca", 0.0013, 0.6942, 0.9403], ["O", 0.1817, 0.1312, 0.9258], ["Ca", 0.5957, 0.485, 0.6647], ["O", 0.0155, 0.6317, 0.6208], ["Ca", 0.1816, 0.2258, 0.6582], ["O", 0.5314, 0.0341, 0.6442], ["O", 0.5039, 0.7169, 0.8924], ["O", 0.6164, 0.9888, 0.8893], ["Ca", 0.7357, 0.6686, 0.7255], ["O", 0.4951, 0.7784, 0.7641], ["O", 0.4501, 0.0544, 0.7993], ["Ca", 0.37, 0.8614, 0.8832], ["Ca", 0.6592, 0.056, 0.9368], ["Si", 0.4151, 0.5508, 0.6962], ["O", 0.8908, 0.8848, 0.9677], ["Si", 0.9814, 0.289, 0.8844], ["Ca", 0.6229, 0.1976, 0.8866], ["Si", 0.2764, 0.2655, 0.9445], ["O", 0.4833, 0.3752, 0.7898], ["O", 0.1293, 0.7, 0.7196], ["O", 0.3918, 0.4274, 0.8623], ["Ca", 0.8612, 0.0861, 0.7146], ["Ca", 0.7354, 0.4364, 0.6136], ["Ca", 0.186, 0.6066, 0.6496], ["Si", 0.8426, 0.9679, 0.6417], ["O", 0.346, 0.0179, 0.7341], ["Ca", 0.4991, 0.3599, 0.8332], ["O", 0.0527, 0.2766, 0.7009], ["Ca", 0.3943, 0.4088, 0.5997], ["Ca", 0.4286, 0.1226, 0.6059], ["O", 0.739, 0.1085, 0.7472], ["Ca", 0.235, 0.4552, 0.8404], ["O", 0.9111, 0.1858, 0.9085], ["O", 0.1603, 0.8575, 0.9638], ["O", 0.3132, 0.1833, 0.5793], ["O", 0.1222, 0.2948, 0.874]]}, "definitions": "The barrier for holes is the channel's valence edge less the insulator's, and that for electrons is the insulator's conduction edge less the channel's. By our own rule, the glass's valence edge passes over one filled level for every 20 anions, which in oxides usually puts it 0.2 to 0.7 eV under the highest, and with nitrogen can put it further. Its conduction edge passes over up to as many empty levels that are spread over fewer than ten atoms.", "run_times": ["r²SCAN and HSE06 on the channel's crystal (4 atoms): 11 s on 16 vCPUs (Intel Xeon).", "melt, quench and vibrations of the glass with PET-MAD, 6 runs (110 atoms): 2,308 to 2,383 s each on 4 vCPUs (AMD EPYC).", "r²SCAN relaxation of the glass in the DFT code, 6 runs (110 atoms): 135 to 1,179 s each on 16 vCPUs (AMD EPYC, Intel Xeon).", "levels of the glass in the DFT code, once with HSE06 and twice with dielectric-dependent PBE0, 6 runs (110 atoms): 240 to 661 s each on 16 vCPUs (AMD EPYC).", "melt and quench of the insulator on the channel with PET-MAD, 10 runs (298 atoms): 1,369 to 2,965 s each on 16 vCPUs (AMD EPYC).", "r²SCAN relaxation of the stack in the DFT code, 10 runs (388 atoms): 345 to 1,219 s each on 16 vCPUs (Intel Xeon)."]}